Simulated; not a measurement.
{"property": "adsorption energy", "adsorbate": "AlEt2Cl", "adsorbate_name": "chlorodiethylaluminium", "adsorbate_formula": "C4H10AlCl", "surface": "bare Cu(111)", "series": ["Adsorption of compounds of Al on bare Cu(111), changing the ligands", "Adsorption of AlEt2Cl on the metals, nitrides and oxides that meet in selective deposition, changing the surface"], "definition": "The energy of the slab with one adsorbate, less those of the relaxed clean slab and the free adsorbate, so that a negative one means binding. It has no zero-point, thermal or spin–orbit term.", "method": "Plane-wave PAW DFT, with a dipole correction and Gaussian smearing of 0.2 eV, extrapolated to none. r²SCAN+rVV10 relaxed the slabs at a cutoff of 570 eV with a shifted 2×2 mesh, and their energies are single points with a shifted 4×4 mesh. rev-vdW-DF2 and vdW-DF2 each relaxed the lowest structure and its references again, with no search of its own (so a looser form may be lower in it) and with the slab scaled to its own lattice, at 510 eV (570 for vdW-DF2). The free adsorbate is in a box, at Γ with 0.01 eV of smearing, relaxed from a conformer that the learned potential OrbMol chose. The DFT code's cutoffs are the middle of a smooth edge, and its single points have its search for lower electronic states. The slab's runs have no spin.", "slab": "The slab was cut from the bulk crystal, with 4 atomic layers. The lowest 2 are held at the bulk's places. Its cell has 64 Cu, and one adsorbate on one side, which is 1.14 per nm².", "search": "The learned potential PET-MAD with D3 and another learned potential proposed poses from 240 starts and 48 further moves. DFT took a few steps in 10 trials, and went on to relax 4. The search was for the whole molecule, and didn't look for its reactions, whose products may lie much lower. Starts were put in contact, so a barrier may lie between the gas and a structure here.", "known_errors": "Against 16 measured energies of NH₃ and small organic molecules on Cu, Ag, Au and Pt, r²SCAN+rVV10 failed our check. It missed them by 0.22 eV on average (31% of their mean), always binding too strongly, and changes between like cases by 0.22 eV (42%). The other methods' errors in the energies were 11% in rev-vdW-DF2, 34% in vdW-DF2 and 55% in RPBE (4 cases). None of those adsorbates had Al or Cl. Against the RPA on its own structures, on Cu, Ru, Mo and TiN, r²SCAN+rVV10 bound molecules more strongly by 0.42 eV on average (44%, in 38 cases), and atoms and radicals by 0.45 eV (12%, in 17). rev-vdW-DF2 did so by 21% and 13%. In 70 random cases, two searches that were at least as thorough as this one differed by over 0.05 eV in five (by up to 1.2 eV, or about 50%), and in a sixth only one of them found a minimum with the molecule whole. So a lower structure is missed in a few per cent or more. In 25 cases, 1.3 to 2 times the area moved the energy by 0.02 eV on average (1%), and 0.19 at most. On ten metallic faces two more held layers moved CO's and O's energies by 0.06 eV on average (2%), and by 0.13 at most.", "notes": ["The energies count from a single molecule, but its vapour can be largely dimers or larger clusters, from which it would bind less strongly."], "adsorption_energy_eV": {"r²SCAN+rVV10": -1.58, "rev-vdW-DF2": -1.24, "vdW-DF2": -0.65}, "agreement": "The 3 functionals agree on the sign. They span 0.93 eV, or 59% of r²SCAN+rVV10's value.", "log10_of_the_desorption_rate_per_s": {"about": "Only an estimate, which takes the binding energy for the barrier. Its prefactor of 1e16 per second is assumed, and could be off by two or three powers of ten. Each 0.1 eV of error in the energy is about another, and r²SCAN+rVV10 mostly binds too strongly, so the true rate is probably higher, and may lie outside the range. A reaction may come first.", "150 °C": {"r²SCAN+rVV10": -3, "range_over_the_functionals": [-3, 8]}, "300 °C": {"r²SCAN+rVV10": 2, "range_over_the_functionals": [2, 10]}}, "in_r²SCAN+rVV10": {"geometry": {"about": "A bond here is a distance within 0.4 Å of the sum of two covalent radii, or 0.3 Å with H.", "binding": "Its Cl is bonded to 1 Cu of the surface; its Al is bonded to 3 Cu of the surface.", "bonds_to_the_surface": {"adsorbate Cl (which had bonds to 1 Al) to surface Cu": {"ang": [2.4], "bond_index_ICOBI": [0.12]}, "adsorbate Al (which had bonds to 2 C and 1 Cl) to surface Cu": {"ang": [2.6, 2.62, 2.82], "bond_index_ICOBI": [0.27, 0.22, 0.13]}}, "height_of_its_lowest_Al_over_the_outermost_Cu_ang": 2.26, "its_most_changed_bonds_free_and_adsorbed_ang": {"Al–Cl": [[2.112, 2.282]], "Al–C": [[1.948, 1.995], [1.949, 1.982]], "C–H": [[1.091, 1.104], [1.092, 1.102], [1.097, 1.102], [1.099, 1.103]]}, "angles_free_and_adsorbed_deg": {"at its bonded Al": [[117.7, 117.7, 124.7], [104.9, 107.5, 114.5]]}, "largest_move_in_the_slab_but_for_H_ang": {"Cu": 0.1}, "shortest_distance_to_its_periodic_images_ang": 4.02}, "parts_of_the_energy_eV": {"straining_the_slab": 0.04, "straining_the_adsorbate": 0.77, "between_its_periodic_images_without_the_slab": -0.03, "joining_the_two_in_those_shapes": -2.36}, "rVV10's_term_within_the_whole_eV": -0.63, "bader_charges_e": {"net_on_the_adsorbate's_atoms": 0.04, "at_its_closest_bonds_before_and_after": {"adsorbate Cl (which had bonds to 1 Al)": [-0.85, -0.75], "adsorbate Al (which had bonds to 2 C and 1 Cl)": [2.34, 2.23], "surface Cu": [-0.03, 0.09]}}, "dipole_of_the_free_adsorbate_debye": 2.09, "work_function_clean_and_covered_eV": [4.93, 4.66], "d_band_centre_of_the_clean_site_from_the_fermi_level_eV": {"Cu": -2.6}, "structure": {"about": "In Å, from the slab's nearest atom, with z along the outward normal.", "cell_ang": [[10.07, 0.0, 0.0], [-5.035, 8.721, 0.0], [0.0, 0.0, 27.0]], "adsorbate": ["Al 3.72 0.37 2.26", "C 5.69 -1.66 3.24", "C 5.50 -0.17 2.98", "H 4.84 -2.10 3.78", "H 6.60 -1.88 3.81", "H 5.77 -2.23 2.29", "H 6.37 0.25 2.45", "H 5.47 0.37 3.94", "C 0.80 0.31 3.17", "C 2.17 -0.35 3.27", "H 0.85 1.40 3.25", "H 0.33 0.10 2.20", "H 0.10 -0.05 3.93", "H 2.09 -1.43 3.09", "H 2.55 -0.25 4.30", "Cl 3.67 2.64 2.45"], "nearest_atoms_of_the_slab": ["Cu 0.00 0.00 0.00", "Cu 6.29 -2.18 -0.01", "Cu 3.77 2.18 0.10", "Cu 2.53 -0.02 -0.02", "Cu 5.03 -0.01 0.02", "Cu 7.56 0.00 -0.02", "Cu 3.77 -2.18 0.00", "Cu 6.32 2.19 -0.02", "Cu 1.24 2.18 -0.02", "Cu 5.03 -4.36 -0.01", "Cu 2.51 4.38 -0.02", "Cu 1.26 -2.19 -0.01", "Cu 5.05 4.38 -0.02", "Cu -1.26 2.19 -0.01", "Cu -1.26 -2.17 -0.01"]}}, "as_the_other_functionals_relaxed_it": {"rev-vdW-DF2": {"lattice_longer_by_percent": 1.3, "bond_from_its_Cl_to_Cu_ang": 2.42}, "vdW-DF2": {"lattice_longer_by_percent": 5.4, "binding": "Its Cl is bonded to 1 Cu of the surface.", "bond_from_its_Cl_to_Cu_ang": 2.65}}, "orbital_levels_from_the_vacuum_eV": {"about": "An empty level within 1.2 eV of the vacuum is left out.", "r²SCAN+rVV10": {"free_adsorbate": {"highest_filled": -6.32}}}, "runs_below": "They are those on the slab with its adsorbate, and any that ran out of memory. The references' had like inputs, and are left out with their warnings. The first steps were stopped after six on purpose, which the DFT code can call a failure.", "run_times": ["relaxations with a learned potential, and not DFT (80 atoms): 37 s on one shared H100.", "search for poses with the learned potential PET-MAD-S 1.6.0 and D3 (80 atoms): 737 s on 16 vCPUs (Intel Xeon).", "r²SCAN+rVV10 first steps from several poses in the DFT code, 3 runs (80 atoms): 554 to 1,042 s each on 8 vCPUs (AMD EPYC).", "r²SCAN+rVV10 relaxation, 4 runs (80 atoms): 105 to 844 s each on 8 vCPUs (AMD EPYC, Intel Xeon).", "r²SCAN+rVV10 single point, 3 runs (80 atoms): 356 to 984 s each on 16 vCPUs (AMD EPYC, Intel Xeon).", "rev-vdW-DF2 relaxation (80 atoms): 450 s on 8 vCPUs (AMD EPYC).", "rev-vdW-DF2 single point (80 atoms): 112 s on 16 vCPUs (AMD EPYC).", "vdW-DF2 relaxation (80 atoms): 721 s on 8 vCPUs (Intel Xeon).", "vdW-DF2 single point (80 atoms): 137 s on 16 vCPUs (AMD EPYC)."]}